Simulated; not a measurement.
{"property": "adsorption energy", "adsorbate": "ZrCl4", "adsorbate_name": "zirconium tetrachloride", "adsorbate_formula": "Cl4Zr", "surface": "W(110), with half a layer of O in threefold hollows (2×1)", "series": ["Adsorption of compounds of Zr on W(110), with half a layer of O in threefold hollows (2×1), changing the ligands", "Adsorption of the compounds MCl4 on W(110), with half a layer of O in threefold hollows (2×1), changing the central atom M", "Adsorption of ZrCl4 on metals with adsorbed O, changing the metal, with its usual cover of O"], "definition": "The energy of the slab with one adsorbate, less those of the relaxed clean slab and the free adsorbate, so that a negative one means binding. It has no zero-point, thermal or spin–orbit term.", "method": "Plane-wave PAW DFT, with a dipole correction and Gaussian smearing of 0.2 eV, extrapolated to none. r²SCAN+rVV10 relaxed the slabs at a cutoff of 570 eV with a Γ-centred 3×3 mesh. rev-vdW-DF2 and vdW-DF2 each relaxed the lowest structure and its references again, with no search of its own (so a looser form may be lower in it) and with the slab scaled to its own lattice, at 510 eV (570 for vdW-DF2). The free adsorbate is in a box, at Γ with 0.01 eV of smearing. The DFT code's cutoffs are the middle of a smooth edge, and its single points have its search for lower electronic states. The slab's runs have no spin.", "slab": "The slab was cut from the bulk crystal, with 4 atomic layers. The lowest 2 are held at the bulk's places. Its cell has 64 W and 8 O, and one adsorbate on one side, which is 0.88 per nm².", "search": "The learned potential PET-MAD with D3 and another learned potential proposed poses from 208 starts and 48 further moves. DFT took a few steps in 12 trials, and went on to relax 5. The search was for the whole molecule, and didn't look for its reactions, whose products may lie much lower. Starts were put in contact, so a barrier may lie between the gas and a structure here.", "known_errors": "This sort of face wasn't checked against measurements. On others r²SCAN+rVV10 mostly bound small adsorbates too strongly, with mean errors of 23% for atoms, radicals and CO on bare metals, 31% for other molecules there and 41% on bare conducting compounds. Against the RPA on its own structures, on Cu, Ru, Mo and TiN, r²SCAN+rVV10 bound molecules more strongly by 0.42 eV on average (44%, in 38 cases), and atoms and radicals by 0.45 eV (12%, in 17). rev-vdW-DF2 did so by 21% and 13%. In 70 random cases, two searches that were at least as thorough as this one differed by over 0.05 eV in five (by up to 1.2 eV, or about 50%), and in a sixth only one of them found a minimum with the molecule whole. So a lower structure is missed in a few per cent or more. In 25 cases, 1.3 to 2 times the area moved the energy by 0.02 eV on average (1%), and 0.19 at most. On ten metallic faces two more held layers moved CO's and O's energies by 0.06 eV on average (2%), and by 0.13 at most.", "adsorption_energy_eV": {"r²SCAN+rVV10": -2.29, "rev-vdW-DF2": -1.92, "vdW-DF2": -1.12}, "agreement": "The 3 functionals agree on the sign. They span 1.17 eV, or 51% of r²SCAN+rVV10's value.", "lower_product_from_another_start": {"about": "So in r²SCAN+rVV10 the whole adsorbate is at best metastable. The barrier to this wasn't calculated and may be high, and other products may lie lower.", "binding": "It is split into Cl3Zr (bonded to the surface's O and W) and Cl (bonded to the surface's W). Within the adsorbate 1 Zr–Cl bond opened.", "energy_from_the_same_zero_eV": {"r²SCAN+rVV10": -2.47, "rev-vdW-DF2": -2.1, "vdW-DF2": -1.3}}, "log10_of_the_desorption_rate_per_s": {"about": "Only an estimate, which takes the binding energy for the barrier. Its prefactor of 1e16 per second is assumed, and could be off by two or three powers of ten. Each 0.1 eV of error in the energy is about another, and r²SCAN+rVV10 mostly binds too strongly, so the true rate is probably higher, and may lie outside the range. A reaction may come first.", "150 °C": {"r²SCAN+rVV10": -11, "range_over_the_functionals": [-11, 3]}, "300 °C": {"r²SCAN+rVV10": -4, "range_over_the_functionals": [-4, 6]}}, "in_r²SCAN+rVV10": {"geometry": {"about": "A bond here is a distance within 0.4 Å of the sum of two covalent radii, or 0.3 Å with H.", "binding": "Its Zr is bonded to 2 O of the surface; 1 of its Cl is bonded to 2 W of the surface; 1 of its Cl is bonded to 1 W of the surface.", "bonds_to_the_surface": {"adsorbate Zr (which had bonds to 4 Cl) to surface O (which had bonds to 3 W)": {"ang": [2.11, 2.15], "bond_index_ICOBI": [0.54, 0.46]}, "adsorbate Cl (which had bonds to 1 Zr) to surface W (which had 1 O among its neighbours)": {"ang": [2.54, 2.54], "bond_index_ICOBI": [0.33, 0.37]}, "adsorbate Cl (which had bonds to 1 Zr) to surface W (which had 2 O among its neighbours)": {"ang": [2.77], "bond_index_ICOBI": [0.17]}}, "height_of_its_lowest_Cl_over_the_outermost_O_ang": 1.09, "its_most_changed_bonds_free_and_adsorbed_ang": {"Zr–Cl": [[2.323, 2.724], [2.324, 2.552], [2.323, 2.423], [2.323, 2.361]]}, "largest_move_in_the_slab_but_for_H_ang": {"O": 0.2}, "shortest_distance_to_its_periodic_images_ang": 6.29}, "parts_of_the_energy_eV": {"straining_the_slab": 0.55, "straining_the_adsorbate": 2.36, "between_its_periodic_images_without_the_slab": -0.01, "joining_the_two_in_those_shapes": -5.19}, "rVV10's_term_within_the_whole_eV": -0.77, "bader_charges_e": {"net_on_the_adsorbate's_atoms": -0.07, "at_its_closest_bonds_before_and_after": {"adsorbate Zr (which had bonds to 4 Cl)": [2.35, 2.38], "surface O (which had bonds to 3 W)": [-1.14, -1.25], "surface W (which had 1 O among its neighbours)": [0.38, 0.35], "adsorbate Cl (which had bonds to 1 Zr)": [-0.59, -0.61]}}, "dipole_of_the_free_adsorbate_debye": 0.01, "work_function_clean_and_covered_eV": [5.13, 5.68], "d_band_centre_of_the_clean_site_from_the_fermi_level_eV": {"W": -0.18}, "vibrations": {"about": "Harmonic and unscaled. The slab is fixed but for atoms bonded to the adsorbate (unless 6.5 or more times as heavy as their partner), so some modes are partly the slab's. The zero-point change is with all of it fixed. The adsorbed list has only modes with over 12% of their kinetic energy on the adsorbate, so it may lack the Zr–O stretching against the surface, in which mostly the slab's lighter atom moves. Modes against the surface are rough, and those under 100 cm⁻¹ aren't listed.", "free_per_cm": [425, 423, 422, 373, 105, 104, 104], "adsorbed_per_cm": [390, 367, 323, 273, 252, 211, 179, 170, 160, 156, 147, 144, 135, 125, 119, 108], "change_of_zero_point_energy_on_adsorption_eV": 0.03}, "structure": {"about": "In Å, from the slab's nearest atom, with z along the outward normal.", "cell_ang": [[10.951, 0.0, 0.0], [-3.65, 10.325, 0.0], [0.0, 0.0, 29.0]], "adsorbate": ["Zr -0.15 -1.49 1.49", "Cl -2.65 -0.50 1.00", "Cl 2.11 -0.81 2.03", "Cl -0.82 -1.35 3.75", "Cl -1.22 -3.80 1.31"], "nearest_atoms_of_the_slab": ["O 0.00 0.00 0.00", "O 0.95 -2.57 -0.01", "W -1.58 -0.88 -1.27", "W -0.71 -3.45 -1.16", "W -4.20 -0.96 -1.24", "O -4.73 -2.64 -0.12", "W 1.32 -0.93 -1.30", "O -5.62 -0.02 -0.12", "W -2.48 1.75 -1.31", "O -3.80 -5.21 -0.12", "W -3.33 -3.56 -1.26", "O 1.69 -5.20 -0.11", "O -1.03 2.57 -0.12", "W -2.37 -6.13 -1.27", "W 0.25 -6.03 -1.30", "W 3.91 -0.84 -1.31"]}}, "as_the_other_functionals_relaxed_it": {"rev-vdW-DF2": {"lattice_longer_by_percent": 0.3, "bond_from_its_Zr_to_O_ang": 2.12}, "vdW-DF2": {"lattice_longer_by_percent": 2.7, "binding": "Its Zr is bonded to 2 O of the surface; 2 of its Cl are each bonded to 1 W of the surface.", "bond_from_its_Zr_to_O_ang": 2.19}}, "orbital_levels_from_the_vacuum_eV": {"about": "An empty level within 1.2 eV of the vacuum is left out.", "r²SCAN+rVV10": {"free_adsorbate": {"highest_filled": -8.67, "lowest_empty": -3.37}}}, "runs_below": "They are those on the slab with its adsorbate, and any that ran out of memory. The references' had like inputs, and are left out with their warnings. The first steps were stopped after six on purpose, which the DFT code can call a failure.", "run_times": ["relaxations with a learned potential, and not DFT (77 atoms): 26 s on one shared H100.", "search for poses with the learned potential PET-MAD-S 1.6.0 and D3 (77 atoms): 559 s on 16 vCPUs (Intel Xeon).", "r²SCAN+rVV10 first steps from several poses in the DFT code, 4 runs (77 atoms): 622 to 1,271 s each on 8 vCPUs (AMD EPYC).", "r²SCAN+rVV10 relaxation, 5 runs (77 atoms): 128 to 1,313 s each on 8 vCPUs (AMD EPYC).", "r²SCAN+rVV10 forces at displaced structures, for vibrations, in the DFT code (77 atoms): 12,878 s on 8 vCPUs (Intel Xeon).", "r²SCAN+rVV10 single point, 2 runs (77 atoms): 326 to 507 s each on 16 vCPUs (AMD EPYC, Intel Xeon).", "run in the DFT code that needed more memory, 3 runs: 211 to 581 s each on 8 vCPUs (Intel Xeon).", "rev-vdW-DF2 relaxation, 2 runs (77 atoms): 416 to 1,054 s each on 8 vCPUs (Intel Xeon).", "rev-vdW-DF2 single point, 2 runs (77 atoms): 59 to 67 s each on 16 vCPUs (AMD EPYC).", "vdW-DF2 relaxation, 2 runs (77 atoms): 267 to 279 s each on 16 vCPUs (AMD EPYC).", "vdW-DF2 single point, 2 runs (77 atoms): 56 to 68 s each on 16 vCPUs (AMD EPYC)."]}